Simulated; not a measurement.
{"formula": "RbAlW2O8", "space_group": "P-3m1", "property": "relaxed structure and formation energy", "method": {"name": "r²SCAN", "program": "dft", "known_error": "On oxides and halides in our tests, it missed measured formation enthalpies by 0.07 eV per atom and volumes by 1% on average. Its competing phases and elements may have used any of our builds. Put on one zero, their energies agreed within 0.13 meV per atom in nine of ten, but about one magnetic run in fifty ended in another state."}, "notes": ["A learned potential took the relaxation's first steps, and DFT finished it. No distortion of lower symmetry was looked for, except any that an order of spins or orbitals brings, so the crystal may be unstable against one.", "The values with spin–orbit coupling rest on a further run, with no atom moved. All the others leave it out.", "The hull is built from a list of measured and predicted phases of these elements, in the same method. Most of those were relaxed by a learned potential and then loosely by DFT, which in a few left the potential's cell as it was.", "In our tests the cohesive energies of 22 transition metals missed by 0.4 eV per atom on average, and a compound carries its elements' errors in proportion.", "A label such as O1 counts that element's sites, in the structure's order.", "The formation energy is relative to bcc Rb, fcc Al, bcc W and O₂ molecules.", "Our list of phases has no other structure of this formula, so none was compared.", "In a wide-gap oxide of Ti, V, Nb, Ta, Mo or W, the gap in r²SCAN is typically 0 to 15% below the measured edge of absorption, by our tests."], "values": {"formation_energy_eV_per_atom": -2.556, "energy_above_hull_meV_per_atom": 14, "cohesive_energy_eV_per_atom": 6.14, "band_gap_eV": 5.21, "gap_is_direct": true, "least_direct_gap_eV": 5.21, "density_g_per_cm3": 5.01, "volume_Å3_per_atom": 16.79, "magnetic_order": "none", "formation_energy_with_spin_orbit_eV_per_atom": -2.548, "band_gap_with_spin_orbit_eV": 5.17, "least_direct_gap_with_spin_orbit_eV": 5.17, "dimensions_of_bonding": 3, "is_polar": false, "nearest_neighbours_Å": {"W–O": 1.74, "Al–O": 1.89, "Rb–O": 3.03}, "neighbours": {"Rb": "12 O (6 at 3.03 and 6 at 3.24 Å)", "Al": "6 O at 1.89 Å [AlO₆ octahedron]", "W": "4 O (1 at 1.74 and 3 at 1.79 Å) [WO₄ tetrahedron]", "O1": "1 W at 1.74 Å and 3 Rb at 3.24 Å", "O2": "1 W at 1.79 Å, 1 Al at 1.89 Å (W–O–Al 162°) and 1 Rb at 3.03 Å"}, "shortest_distances_of_other_pairs_Å": {"Al–W": 3.63, "Rb–Al": 3.73, "Rb–W": 3.83}, "lowest_mixture_of_other_formulas": [{"formula": "Rb2W4O13", "space_group": "P1", "share_of_atoms": 0.792, "formation_energy_eV_per_atom": -2.375, "structure_is_by_analogy": true}, {"formula": "Al2O3", "space_group": "R-3c", "share_of_atoms": 0.208, "formation_energy_eV_per_atom": -3.308, "structure_is_from": "the Materials Project"}], "energy_above_that_mixture_meV_per_atom": 14}, "structure": {"cell": {"a": 5.585, "c": 7.458}, "sites": [["Rb", "1a", 0, 0, 0], ["Al", "1b", 0, 0, 0.5], ["W", "2d", "1/3", "2/3", 0.2775], ["O", "2d", "1/3", "2/3", 0.0443], ["O", "6i", 0.1578, 0.8422, 0.3514]], "relaxed_in": "r²SCAN", "before_relaxation": {"source": "a calculated one from the Open Quantum Materials Database", "space_group": "P-3m1", "cell": {"a": 5.57, "c": 7.384}, "sites": [["Rb", "1a", 0, 0, 0], ["Al", "1b", 0, 0, 0.5], ["W", "2d", "1/3", "2/3", 0.2702], ["O", "2d", "1/3", "2/3", 0.0312], ["O", "6i", 0.1568, 0.8432, 0.3482]]}}, "notes_on_the_results": {"notes": ["Through its 6 O, Al shares corners with 6 W. Through its 4 O, W shares corners with 3 Al. That count leaves out Rb.", "The relaxed crystal is itself among the listed phases, one from OQMD.", "No moments survive from a start with parallel spins.", "The band gap is direct, at Γ."]}, "run_times": {"relaxation_and_ground_state": ["The learned potential PET-MAD, first guess at the structure, which DFT may not use (12 atoms): 12 s on 4 vCPUs (AMD EPYC).", "r²SCAN single point, 3 runs (12 atoms): from 4 s (48 k-points, spin-polarised) to 8 s (240 k-points) on 4 vCPUs, summing to 17 s.", "r²SCAN relaxation (12 atoms, 48 k-points, 4 steps): 4 s on 4 vCPUs (AMD EPYC).", "r²SCAN single point with band energies, 2 runs (12 atoms, 48 k-points): 4 s (bands at 13 k-points) and 10 s (bands at 38 k-points) on 4 vCPUs.", "r²SCAN+SOC single point with band energies (12 atoms, 36 k-points, bands at 9 k-points): 6 s on 16 vCPUs (Intel Xeon).", "Together these used 4.7 vCPU-minutes."]}}